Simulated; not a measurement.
{"formula": "FeTe", "space_group": "P4/nmm", "property": "relaxed structure and ground state", "method": {"name": "LDA", "program": "dft", "in_general": "The crystal is relaxed with density functional theory in a plane-wave PAW code, using LDA, the local density approximation, with spin. DFT starts from a learned potential's guess (PET-MAD or PET-OMat) where that lies near the starting structure, and from the starting structure too where the guess goes far. A few collinear magnetic orders are tried wherever a moment survives, and the relaxation keeps the starting symmetry unless such an order lowers it. All this is at 0 K, for perfectly ordered crystals, without zero-point energy, spin–orbit coupling, a Hubbard U or long-range dispersion forces.", "caveats": ["The ground state's runs didn't search the filling of the open d or f shell, so a state of lower energy, perhaps with a gap, may have been missed.", "Its PAW files were made for PBE, and in tests two programs' LDA formation energies typically differed by 0.01 eV per atom, and by 0.02 in oxides.", "Real crystals have extra Fe between the layers, as in Fe₁.₀₅Te. It is left out here."]}, "structure": {"origin_choice": 2, "cell": {"a": 3.66, "c": 6.062}, "sites": [["Fe", "2a", 0.75, 0.25, 0], ["Te", "2c", 0.25, 0.25, 0.2713]], "relaxed_in": "LDA", "starting_structure": "a calculated one from the Materials Project", "before_relaxation": {"space_group": "P4/nmm", "origin_choice": 2, "cell": {"a": 3.656, "c": 6.515}, "sites": [["Fe", "2a", 0.75, 0.25, 0], ["Te", "2c", 0.25, 0.25, 0.2797]]}}, "values": {"volume_Å3_per_atom": 20.3, "density_g_per_cm3": 7.5, "formation_energy_eV_per_atom": 0.014, "band_gap_eV": 0.0, "magnetic_order": "antiferromagnetic", "net_spin_moment_μB_per_formula_unit": 0.0, "largest_atomic_spin_moment_μB": 1.28}, "notes_on_the_results": {"notes": ["Relaxed FeTe: space group P4/nmm, 4 atoms in the primitive cell, 20.30 Å³ per atom, 7.50 g/cm³", "Neighbours: Fe has 4 Te at 2.46 Å and 4 Fe at 2.59 Å [FeTe₄ tetrahedron, angles 96 to 117°]. Te has 4 Fe at 2.46 Å.", "The strongest bonds, judged by their lengths, form layers, and the shortest contact between those is Te–Te at 3.79 Å.", "Formation energy: 0.014 eV per atom, from hcp Fe (space group P6_3/mmc; LDA puts this form 160 meV per atom lower than bcc Fe) and trigonal Te (space group P3_121).", "Magnetism: antiferromagnetic, with no net moment. Spins are opposed in half of the Fe–Fe pairs at 2.59 Å and in all at 3.66 Å. The spins form alternating (110) layers, 2.6 Å apart. The moments within atomic spheres, whose radii are about 0.4 of each atom's shortest bond and so grow with it, are Fe ±1.28 μB.", "This is the lowest state found from 27 collinear starts. On the structure relaxed from parallel spins, rougher runs with fewer k-points give the states these energies in meV per Fe, by the share of Fe–Fe pairs that are opposed: parallel (1.5 μB on Fe), 0; half at 2.53 Å, all at 3.57 Å and all at 6.22 Å, +8.3; this order (half at 2.53 Å, all at 3.57 Å and none at 6.22 Å), +10.8; 1/4 at 2.53 Å, half at 3.57 Å and all at 6.22 Å, +11.2; all at 2.53 Å, none at 3.57 Å and none at 6.22 Å, +98. With each relaxed and with the full k-points, this state lies 28 meV per Fe below parallel spins. The list leaves out further states, from +12.5 up.", "This order strains the crystal by up to 1.8%, which is averaged out in the structure above.", "Band gap (LDA): none, so it is a metal. The density of states at the Fermi level, averaged over about 0.1 eV, is 0.44 per eV per atom."]}, "run_times": {"this_calculation": ["LDA single point, 38 runs: from 3 s (4 atoms, 100 k-points, spin-polarised) to 29 s (16 atoms, 128 k-points, spin-polarised, light settings) on 4 vCPUs (AMD EPYC), summing to 4.2 min.", "LDA single point (16 atoms, 144 k-points, spin-polarised, light settings): 14 s on 16 vCPUs (AMD EPYC).", "LDA relaxation, 5 runs (4 atoms): from 7 s (486 k-points, 8 steps) to 26 s (486 k-points, spin-polarised, 10 steps) on 4 vCPUs (AMD EPYC), summing to 70 s.", "LDA relaxation, 7 runs (spin-polarised): from 8 s (8 atoms, 256 k-points, 7 steps) to 14 s (4 atoms, 2,592 k-points, 4 steps) on 16 vCPUs (AMD EPYC), summing to 70 s.", "LDA single point with band energies (8 atoms, 560 k-points, bands at 255 k-points, spin-polarised): 17 s on 16 vCPUs (AMD EPYC).", "Together these used 48 vCPU-minutes."]}}